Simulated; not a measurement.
{"formula": "ZrS2", "space_group": "P-3m1", "property": "point defect", "of": {"defect": "Cl on S's site"}, "method": {"name": "r²SCAN+rVV10 supercell at one k-point, searched from several starting structures in PBEsol, corrected for its size, and set against HSE06's band edges", "program": "VASP 6.6.1, with our DFT code for the band edges and the permittivity, and pydefect 0.10.1 for the correction"}, "notes": ["Charges from +1 to −1 were calculated, in a supercell of 54 atoms whose images lie 11.0 Å apart. There, at one mean-value k-point, away from Γ, VASP relaxed nine defect structures with PBEsol, and then, with r²SCAN+rVV10, the best at each charge that the defect held. A relaxation stops, often at its first step in the second functional, once it is predicted to gain under 4 meV more in the first or 8 meV in the second, and that gain is counted. One that runs out of steps may have up to 50 meV left. The size correction (after Kumagai and Oba) uses a static permittivity of 6 to 43 by axis.", "Only the nearest neighbours are listed, so longer bonds may be left out.", "The remaining notes are on the crystal's structure and ground state.", "A crystal with this formula and space group has been made, but this one began from another, predicted structure, and needn't have the same arrangement of atoms.", "The gap in r²SCAN+rVV10 is typically 20 to 30% too narrow, by our tests."], "caution": "Some of these results are doubtful; see the notes after them.", "structure": {"cell": {"a": 3.674, "c": 5.862}, "sites": [["Zr", "1a", 0, 0, 0], ["S", "2d", "1/3", "2/3", 0.2461]], "relaxed_in": "r²SCAN+rVV10", "starting_structure": "a guess, made by putting other elements into another crystal's structure, and relaxing or resizing it with learned potentials"}, "values": {"host_band_gap_eV": 1.68, "stable_charges": [1, 0], "further_charges_may_be_stable": true, "transition_levels": [{"charges": "+1/0", "above_valence_band_eV": 1.66, "below_conduction_band_eV": 0.02, "kind": "shallow donor"}], "formation_energy_with_fermi_level_at_valence_band_top_eV": {"+1": -1.17, "0": 0.49}, "formation_energy_with_fermi_level_in_mid_gap_eV": -0.33, "growth_for_these_energies": {"favours_the_defect": "most", "chemical_potentials_from_elements_at_0_K_eV": {"Cl": -2.0, "S": -1.3}, "in_equilibrium_with": ["solid ZrCl₄ from the Materials Project", "solid Zr₅S₈ (structure by analogy)"]}}, "ground_state": {"method": "r²SCAN+rVV10", "program": "our DFT code", "energy_above_hull_meV_per_atom": 0, "magnetic_order": "none"}, "notes_on_the_results": {"notes": ["Aligned by the mean electrostatic potential, HSE06's valence-band top lies 0.31 eV below r²SCAN+rVV10's, and its conduction-band bottom 0.20 eV above r²SCAN+rVV10's, whose gap is 1.17 eV with the supercell's settings. Unless it is said below, a deep level stays put while those edges move, so its depth changes by that edge's shift.", "The level (+1/0) is shallow: no deeper state of its electron was found by a search that began in PBEsol, and a hydrogen-like model with a calculated band mass of 0.68 free-electron masses binds it by roughly 0.019 eV.", "At a charge of +1, it has 3 Zr at 2.71 Å, where S had 3 Zr at 2.57 Å.", "At a charge of −1 the extra electrons spread widely from each of the search's usual starting structures that settled in PBEsol, whose conduction band lies too low. So three distorted starting structures were relaxed again at a k-point where that band lies 0.22 eV higher. None gave a settled structure with those electrons localised in the gap. A DX centre isn't ruled out.", "Cl₂ is taken as no richer than at 1000 K and 1 bar, and all else is at 0 K. With the Fermi level less than 1.17 eV above the valence-band top its energy is below zero, so it would form until it had pushed the Fermi level back.", "The remaining notes are on the crystal's structure and ground state.", "The crystal's relaxation began in space group P-3m1 with 9 atoms in the primitive cell, and ended within 0.03 Å of a smaller cell in that group."], "on_the_method": {"known_error": "Twenty donors' levels were 0.15 eV from measured ones on average, but the seven deeper than 0.1 eV were 0.4 off and the worst 1.4; formation energies were 0.5 eV off for Schottky and Frenkel pairs, nearly all in halides, and a like calculation of neutral oxygen vacancies was 0.8 eV off."}}, "run_times": {"this_property": ["Our DFT code, r²SCAN single point, 2 runs (3 atoms): 3 s (144 k-points) and 4 s (700 k-points) on 4 vCPUs (AMD EPYC).", "Our DFT code, r²SCAN single point with band energies, 2 runs (3 atoms, 144 k-points): 4 s (bands at 41 k-points) and 6 s (bands at 127 k-points) on 4 vCPUs (AMD EPYC).", "Our DFT code, HSE06 single point with band energies (3 atoms, 288 k-points, bands at 3 k-points): 15 s on 16 vCPUs (Intel Xeon).", "Our DFT code, r²SCAN single point with band energies (3 atoms, 288 k-points, bands at 4 k-points): 4 s on 4 vCPUs (Intel Xeon).", "Our DFT code, r²SCAN DFPT Γ-point phonons, permittivity and Born charges with their ground state (3 atoms, 288 k-points, further k-points of its own for the field's response): 17 s on 4 vCPUs (Intel Xeon).", "pydefect, finite-size charge corrections, 9 runs: 2 to 4 s each on 4 vCPUs (Intel Xeon), summing to 25 s.", "Its runs, timed or not, include those on the perfect crystal, and any on an element, but not those behind its hull of competing phases."]}}